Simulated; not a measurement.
{"formula": "Cs2NaErCl6", "space_group": "Fm-3m", "property": "point defect", "of": {"defect": "Cs on Na's site"}, "method": {"name": "r²SCAN+rVV10 supercell at one k-point, searched from several starting structures in PBEsol, corrected for its size, and set against HSE06's band edges", "program": "VASP 6.6.1, with our DFT code for the band edges and the permittivity, and pydefect 0.10.1 for the correction", "known_error": "This sort of defect wasn't checked systematically, but donors' levels deeper than 0.1 eV were 0.4 eV from measured ones on average, and anion vacancies' 0.6 eV, and localised holes were up to 0.8 eV too deep; formation energies were 0.5 eV off for Schottky and Frenkel pairs, nearly all in halides, and a like calculation of neutral oxygen vacancies was 0.8 eV off."}, "notes": ["Charges from +2 to −2 were calculated, in a supercell of 50 atoms whose images lie 10.6 Å apart. There, at one mean-value k-point, away from Γ, VASP relaxed 21 defect structures with PBEsol, and then, with r²SCAN+rVV10, the best at each charge that the defect held. A relaxation stops, often at its first step in the second functional, once it is predicted to gain under 4 meV more in the first or 8 meV in the second, and that gain is counted. One that runs out of steps may have up to 50 meV left. The size correction (after Kumagai and Oba) uses a static permittivity of 7.1.", "An electron that might trap itself beside it wasn't sought. Only the nearest neighbours are listed, so longer bonds may be left out. HSE06 often makes so wide a gap too narrow, by a few tenths of an eV or, in the widest, by over 2 eV, so levels may lie further from one edge or both than is given, and one just inside the true gap may be missed. The edges' error also passes into the formation energies of charged states, and of those with a shallow or localised carrier.", "The remaining notes are on the crystal's structure and ground state.", "Er is calculated as trivalent, with its 4f electrons held in the core, so their moment and levels are left out. Its PAW file is pslibrary's, regenerated with an added f projector that was set by agreement with VASP.", "The gap in r²SCAN+rVV10 is usually too narrow, but the 4f levels that are left out, above all Pr's and Tb's, can really lie inside a wide gap, and make the real one narrower still."], "caution": "Some of these results are doubtful; see the notes after them.", "values": {"host_band_gap_eV": 6.71, "stable_charges": [1, 0], "further_charges_may_be_stable": true, "transition_levels": [{"charges": "+1/0", "above_valence_band_eV": 1.78, "below_conduction_band_eV": 4.93, "kind": "hole localised at the defect"}], "formation_energy_with_fermi_level_at_valence_band_top_eV": {"+2": 0.13, "+1": -0.24, "0": 1.54}, "formation_energy_with_fermi_level_in_mid_gap_eV": 1.54, "growth_for_these_energies": {"favours_the_defect": "most", "chemical_potentials_from_elements_at_0_K_eV": {"Cs": -0.79, "Na": -0.56}, "in_equilibrium_with": ["solid Cs₃ErCl₆ from the Materials Project"]}, "opposite_growth": {"chemical_potentials_from_elements_at_0_K_eV": {"Cs": -3.96, "Na": -3.09}, "in_equilibrium_with": ["solid NaCl from the Materials Project", "solid CsEr₂Cl₇ from the Materials Project"], "adds_to_formation_energy_eV": 0.64}, "unpaired_electrons": {"+1": 1, "0": 0}, "capture_of_a_carrier": {"charge_before": 1, "captures": "electron", "zero_phonon_line_eV": 4.93, "relaxation_energy_eV": 1.62, "mean_phonon_energy_meV": 32, "huang_rhys_factor": 50.1, "classical_barrier_to_nonradiative_capture_eV": 1.69, "emission_peak_if_radiative_eV": 3.31, "emission_width_at_300_K_eV": 0.72}}, "structure": {"cell": {"a": 10.59}, "sites": [["Cs", "8c", 0.25, 0.25, 0.25], ["Na", "4a", 0, 0, 0], ["Er", "4b", 0.5, 0.5, 0.5], ["Cl", "24e", 0.2555, 0, 0]], "relaxed_in": "r²SCAN+rVV10", "starting_structure": "a calculated one from the Materials Project"}, "ground_state": {"method": "r²SCAN+rVV10", "program": "our DFT code", "energy_above_hull_meV_per_atom": 0, "magnetic_order_without_4f_moments": "none"}, "notes_on_the_results": {"notes": ["Aligned by the mean electrostatic potential, HSE06's valence-band top lies 0.56 eV below r²SCAN+rVV10's, and its conduction-band bottom 0.31 eV above r²SCAN+rVV10's, whose gap is 5.85 eV with the supercell's settings. The 4f electrons of Er are held in the core, so any band edge, level or trapping that they would bring is left out. Unless it is said below, a deep level stays put while those edges move, so its depth changes by that edge's shift.", "At the level (+1/0) the hole is localised on a pair of Cl that were 3.22 Å apart. Its energy is taken from the orbital that it empties, in the distorted cell with that orbital filled, since r²SCAN would spread it out, and moves with the valence-band top from r²SCAN to HSE06.", "At a charge of 0, it has 5 Cl at 3.08 to 3.21 Å, where Na had 6 Cl at 2.71 Å (of which 1 Cl is now 3.77 Å away), and lies 1.1 Å off the site, and one Cl atom has moved 2.0 Å away from the defect's site. At a charge of −1, with one unpaired electron and 77% of the atoms' spin on one Er, it has 6 Cl at 3.12 to 3.63 Å, where Na had 6 Cl at 2.71 Å, and lies 1.0 Å off the site, and one Cl atom has moved 2.2 Å off its site. At a charge of +1 the defect has the localised hole. It is shared by two Cl, which close from 3.22 to 2.57 Å and hold 54% and 41% of its orbital.", "At a charge of +2 it or the atoms near it can rearrange, but the best such structure that was found misses being stable by 0.38 eV where it comes nearest: it has 6 Cl at 3.16 to 3.75 Å, where Na had 6 Cl at 2.71 Å (of which 1 Cl is now 4.31 Å away), and lies 1.8 Å off the site, and one Cl atom has moved 2.7 Å away from the defect's site, and two Cl have formed a bond of 2.19 Å.", "At a charge of +1 the defect can capture an electron from the conduction-band bottom, which frees 4.93 eV. The atoms then move, by 7.4 amu^½ Å in mass-weighted distance, and give 1.62 eV to phonons, so the emission peaks at 3.31 eV. Of that relaxation, 0.39 eV is the correction for the cell's size, mostly for the ions' polarisation beyond it. The motion and its forces are only those within the cell. By the forces that set off that motion, the phonons' mean energy is 32 meV, and so the Huang–Rhys factor is 50. That makes the band 0.54 eV wide at half its height in the cold, and 0.72 eV at 300 K. The two states' parabolas cross 1.7 eV up, which is the classical barrier to capture without light. Any error in HSE06's gap passes into these energies. Stiff modes rule the phonons' mean energy, so the Huang–Rhys factor is a lower bound. The electron is taken from its band's edge, though by this method it first traps itself in this crystal, by 0.45 eV, which would lower the zero-phonon line by as much. In our tests in GaN, this method's emission peaks were 0.15 to 0.9 eV too low.", "At a charge of +2 at least one starting structure didn't settle, or rearranged the whole cell, and is left out.", "At a charge of −1, but for the move of the conduction-band bottom to HSE06's, electrons are bound hardly more deeply than in the perfect crystal, if at all, and may lie on the host. So that charge isn't counted. By this method a hole also traps itself in the perfect crystal, by 0.93 eV, so no more than the rest of its depth binds it to the defect. Whether a charge more negative than 0 is stable isn't known, since that turns on an energy that this method can't give.", "These numbers aren't settled, and are only for information. With the Fermi level at the valence-band top, the formation energy came out at 7.99 eV at a charge of −1 and 15.10 eV at −2. Counted from the valence-band top, the runs put the level (0/−1) at 6.45 eV.", "Cl₂ is taken as no richer than at 1000 K and 1 bar, and all else is at 0 K. With the Fermi level less than 0.24 eV above the valence-band top its energy is below zero, so it would form until it had pushed the Fermi level back. The supercell's shape and volume were held, and the strain around this Cs reaches its images, so the formation energies may be too high or too low."]}, "run_times": {"this_property": ["Our DFT code, r²SCAN single point, 2 runs (10 atoms): 7 s (3×3×3 k-mesh) and 7 s (5×5×5 k-mesh) on 4 vCPUs (AMD EPYC).", "Our DFT code, r²SCAN single point with band energies, 3 runs (10 atoms): from 7 s (3×3×3 k-mesh, bands at 2 k-points) to 10 s (3×3×3 k-mesh, bands at 20 k-points) on 4 vCPUs (AMD EPYC), summing to 26 s.", "Our DFT code, HSE06 single point (10 atoms, 16 k-points): 16 s on 16 vCPUs (AMD EPYC).", "Our DFT code, r²SCAN DFPT Γ-point phonons, permittivity and Born charges with their ground state (10 atoms, 3×3×3 k-mesh, 4×4×4 k-mesh for the field's response in a reduced basis, 10×10×10 k-mesh for the sum of the electric susceptibility): 4.0 min on 4 vCPUs (AMD EPYC).", "pydefect, finite-size charge corrections, 35 runs: 2 to 5 s each on 4 vCPUs, summing to 1.7 min.", "Its runs, timed or not, include those on the perfect crystal, and any on an element, but not those behind its hull of competing phases."]}}